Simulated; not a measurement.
{"formula": "Er2Zn(SO4)2(TeO3)2", "space_group": "P-1", "property": "dielectric response", "method": {"name": "r²SCAN perturbation theory, at 0 K", "program": "our DFT code", "known_error": "In our tests against measurements, in r²SCAN, electronic permittivities of main-group and closed-shell compounds were typically 4% too high (65 crystals), and static ones under 20 were 4% off (85, mostly measured at room temperature); in oxides with 4f in the core, three electronic ones were within 7% and four static ones under 30 were 1 to 22% off."}, "notes": ["The indices and the reflectance, at normal incidence, hold well below the gap and above the vibrations, and the polarisability is by Clausius and Mossotti's relation. A single permittivity is a mean over directions, and the single index and the reflectance follow from the mean electronic permittivity. The principal indices are listed lowest first, and the birefringence is their spread.", "Tensors have x along a and y in the plane of a and b, and a Born tensor is that of the atom at its site's listed position, with a row for each direction of the field. An element's sites are numbered in the structure's order.", "The listed frequencies are harmonic, at Γ and transverse, with each degenerate set given once. Stability away from Γ wasn't calculated.", "The values leave out spin–orbit coupling.", "The remaining notes are on the crystal's structure and ground state.", "Er is calculated as trivalent, with its 4f electrons held in the core, so their moment and levels are left out. Its PAW file is pslibrary's, regenerated with an added f projector that was set by agreement with VASP.", "The gap in r²SCAN is usually too narrow, but the 4f levels that are left out, above all Pr's and Tb's, can really lie inside a wide gap, and make the real one narrower still.", "The ground state's values with spin–orbit coupling are our DFT code's without it, plus the changes that VASP finds in r²SCAN, since our DFT code can't add it with our PAW files that hold 4f electrons in the core."], "structure": {"cell": {"a": 5.221, "b": 7.757, "c": 8.036, "alpha": 64.29, "beta": 73.23, "gamma": 85.42}, "sites": [["Er", "2i", 0.0774, 0.2521, 0.5178], ["Zn", "1a", 0, 0, 0], ["Te", "2i", 0.4848, 0.7249, 0.1632], ["S", "2i", 0.2411, 0.7542, 0.7475], ["O", "2i", 0.1079, 0.5919, 0.7502], ["O", "2i", 0.1349, 0.7699, 0.9304], ["O", "2i", 0.1788, 0.926, 0.5857], ["O", "2i", 0.2466, 0.559, 0.3967], ["O", "2i", 0.2486, 0.923, 0.1696], ["O", "2i", 0.2778, 0.1949, 0.7448], ["O", "2i", 0.4678, 0.2677, 0.2882]], "relaxed_in": "r²SCAN", "starting_structure": "a calculated one from the Materials Project"}, "values": {"static_permittivity": 9.3, "electronic_permittivity": 3.31, "ionic_permittivity": 5.99, "refractive_index": 1.82, "principal_refractive_indices": [1.76, 1.834, 1.864], "birefringence": 0.104, "reflectance_below_the_gap": 0.085, "electronic_polarisability_Å3_per_formula_unit": 29.1, "static_permittivity_tensor": [[10.6, 0.72, -0.54], [0.72, 8.15, -0.47], [-0.54, -0.47, 9.2]], "electronic_permittivity_tensor": [[3.47, 0.02, 0.01], [0.02, 3.2, -0.13], [0.01, -0.13, 3.26]], "born_charges_e": [{"site": "Er", "mean": 4.09, "tensor": [[4.42, -0.11, 0.12], [0.18, 3.81, 0.29], [-0.05, -0.08, 4.04]]}, {"site": "Zn", "mean": 2.43, "tensor": [[2.7, 0.04, -0.22], [-0.28, 2.28, -0.4], [-0.08, 0.2, 2.32]]}, {"site": "Te", "mean": 3.43, "tensor": [[4.01, 0.14, -0.03], [0.15, 3.09, -0.68], [0.17, -0.71, 3.18]]}, {"site": "S", "mean": 3.82, "tensor": [[3.66, -0.02, 0.35], [-0.3, 3.91, 0.55], [-0.04, 0.59, 3.88]]}, {"site": "O1", "mean": -1.61, "tensor": [[-1.63, -0.33, -0.42], [-0.42, -1.96, -0.08], [-0.35, -0.1, -1.23]]}, {"site": "O2", "mean": -1.74, "tensor": [[-1.27, 0.04, -0.16], [0.13, -1.73, -0.96], [-0.06, -0.94, -2.22]]}, {"site": "O3", "mean": -1.72, "tensor": [[-1.39, 0.16, -0.63], [0.26, -2.06, 0.42], [-0.57, 0.38, -1.7]]}, {"site": "O4", "mean": -1.93, "tensor": [[-1.66, 0.07, 0.86], [-0.39, -1.96, 0.85], [0.89, 0.46, -2.18]]}, {"site": "O5", "mean": -1.85, "tensor": [[-2.07, 0.6, 0.35], [0.45, -1.71, 0.21], [-0.09, 0.64, -1.77]]}, {"site": "O6", "mean": -2.0, "tensor": [[-2.91, -1.04, -0.9], [-0.5, -1.26, -0.1], [-0.46, -0.1, -1.81]]}, {"site": "O7", "mean": -1.72, "tensor": [[-2.52, 0.45, 0.58], [0.59, -1.28, -0.3], [0.59, -0.24, -1.35]]}], "infrared_active_frequencies_cm-1": [96, 102, 121, 131, 147, 164, 172, 181, 193, 194, 207, 229, 249, 255, 292, 365, 410, 428, 479, 485, 585, 597, 634, 661, 704, 771, 1000, 1066, 1132, 1164], "permittivity_that_each_adds": [0.13, 0.08, 0.22, 0.34, 0.58, 0.73, 0.14, 0.41, 0.57, 0.22, 0.34, 0.31, 0.19, 0.2, 0.31, 0.06, 0.04, 0.08, 0.18, 0.01, 0.04, 0.05, 0.24, 0.05, 0.14, 0.06, 0.02, 0.07, 0.1, 0.1], "other_optical_frequencies_cm-1": [69, 88, 101, 117, 133, 144, 157, 167, 169, 187, 200, 219, 224, 267, 316, 365, 421, 435, 461, 487, 594, 601, 648, 661, 718, 786, 1013, 1098, 1135, 1153], "highest_polar_longitudinal_frequency_cm-1": 1229}, "ground_state": {"method": "r²SCAN", "program": "our DFT code", "energy_above_hull_meV_per_atom": 0, "magnetic_order_without_4f_moments": "none"}, "notes_on_the_results": {"notes": ["Of the 5.99 that the ions add to the mean permittivity, 0.73 comes from the vibration at 164 cm⁻¹ (kinetic energy 60% O, 18% Er and 11% S), 0.58 from that at 147 cm⁻¹ (43% O, 24% Zn, 18% Te and 15% Er) and 0.57 from that at 193 cm⁻¹ (65% O, 19% Zn and 11% Er). The lowest vibration that adds 0.1 or more is at 96 cm⁻¹ (48% O, 17% Te, 15% Zn and 13% S), and adds 0.13. The polar vibrations' mean frequency, weighted by what each adds and taken over inverse squares, is 184 cm⁻¹.", "The lowest optical vibration's kinetic energy is 46% O and 37% Er, and the highest one's 55% O and 45% S.", "The structure's symmetry forbids piezoelectricity."]}, "run_times": {"this_property": ["Our DFT code, r²SCAN DFPT Γ-point phonons, permittivity and Born charges with their ground state (21 atoms, 45 k-points): 24 min on 16 vCPUs (Intel Xeon)."]}}